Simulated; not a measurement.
{"formula": "Ag2Zn8Al3", "space_group": "P2/m", "property": "Bader charges", "method": {"name": "r²SCAN, with Bader's analysis of the density", "program": "our DFT code", "known_error": "In our tests on over 100 crystals, our DFT code's and VASP's mean charges of an element differed by 0.01 e in the median, and by about 0.3 e at most, in perchlorates, where our DFT code's match a calculation with all the electrons."}, "notes": ["Sites are numbered by element in the order of the structure's list, and are given only where an element's atoms differ by 0.05 e or more.", "A Bader charge is not an oxidation state: in a salt it's usually smaller, and in an alloy it also counts how the atoms share the space.", "Our own script averages the atoms' charges, and gives any maximum of the density on a bond between two like atoms of a non-metal or metalloid to those atoms.", "Electrons between the atoms, as in an electride, count as an atom's unless the density has a maximum there."], "caution": "The crystal's structure or ground state is in some doubt; see the notes after the results.", "values": {"mean_charges_e": {"Ag": -0.5, "Zn": -0.15, "Al": 0.74}, "charges_of_unlike_sites_e": {"Zn1": -0.17, "Zn2": -0.09, "Zn3": -0.25, "Zn4": -0.1, "Al1": 0.97, "Al2": 0.62}, "mean_basin_volumes_Å3": {"Ag": 18.8, "Zn": 16.2, "Al": 13.3}}, "structure": {"cell": {"a": 7.185, "b": 4.624, "c": 7.243, "beta": 120.51}, "sites": [["Ag", "2m", 0.1486, 0, 0.4253], ["Zn", "2m", 0.2932, 0, 0.8541], ["Zn", "2m", 0.4303, 0, 0.291], ["Zn", "2n", 0.108, 0.5, 0.231], ["Zn", "2n", 0.2122, 0.5, 0.6447], ["Al", "1a", 0, 0, 0], ["Al", "2n", 0.3515, 0.5, 0.0662]], "relaxed_in": "r²SCAN", "starting_structure": "a calculated one from the Alexandria database"}, "ground_state": {"method": "r²SCAN", "program": "our DFT code", "energy_above_hull_meV_per_atom": 91, "magnetic_order": "none"}, "notes_on_the_results": {"notes": ["The remaining notes are on the crystal's structure and ground state.", "The crystal's relaxation moved far from the starting structure."]}, "run_times": {"this_property": ["Our DFT code, r²SCAN single point with Bader charges (13 atoms, 432 k-points): 18 s on 16 vCPUs (AMD EPYC)."]}}